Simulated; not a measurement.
{"formula": "MgTi2O5", "space_group": "Cmcm", "property": "lattice thermal conductivity", "of": {"temperature_K": 300}, "method": {"name": "the phonons' Boltzmann equation with three-phonon, four-phonon and isotope scattering, and wave-like tunnelling between branches, on forces from r²SCAN", "program": "The DFT code, phono3py 4.13 and FourPhonon 1.3, with our own scripts for the force constants", "known_error": "In our test of r²SCAN near 300 K on 44 crystals that are bonded in three dimensions, it lay typically 13% above single crystals' measured values and 50% above polycrystals', and one in ten was off by a factor of 2."}, "notes": ["The crystal is taken as perfectly ordered, and any mixing of its elements on one kind of site, as in a solid solution, would usually lower the conductivity, and greatly if their masses differ widely.", "The conductivity is a mean over directions, for the perfect lattice as it is at 0 K, whether or not that survives to this temperature.", "The force constants were fitted to the forces in 86 randomly displaced supercells, with Born charges found by perturbation theory with r²SCAN.", "The strongest bonds set the cubic forces' share, which says little of a loosely held atom.", "The carriers' medians are weighted by the heat that each mode carries, and that of the free path needn't be the product of the other two. These medians follow whichever modes still carry the heat, so more scattering can raise them.", "Branches are counted from the lowest at each wavevector.", "The phonons' mesh has 550 wavevectors, and a listed mode's share of the heat is that of all its equivalent wavevectors together. The modes nearest Γ also stand for the longer waves that the mesh misses, so their shares, and those of the lowest frequencies, depend on the mesh.", "Tunnelling between branches is in the conductivity, and is left out of the shares of the heat and of the medians. Tunnelling isn't calculated again for any figure in grains, with one isotope or without four-phonon scattering.", "The grains' walls are taken to scatter every phonon.", "Wavevectors q are in the reciprocal axes of the conventional cell.", "The remaining notes are on the crystal's structure and ground state.", "In a wide-gap oxide of Ti, V, Nb, Ta, Mo or W, the gap in r²SCAN is typically 0 to 15% below the measured edge of absorption, by our tests."], "structure": {"cell": {"a": 3.728, "b": 9.724, "c": 10.015}, "sites": [["Mg", "4c", 0, 0.196, 0.25], ["Ti", "8f", 0, 0.1328, 0.5672], ["O", "4c", 0, 0.7833, 0.25], ["O", "8f", 0, 0.0465, 0.113], ["O", "8f", 0, 0.3137, 0.0623]], "relaxed_in": "r²SCAN", "starting_structure": "a calculated one from the Materials Project"}, "values": {"conductivity_W_per_m_K": 9.8, "conductivity_by_axis_W_per_m_K": {"a": 11, "b": 9.2, "c": 9.7}, "isotopically_pure_conductivity_W_per_m_K": 9.9, "conductivity_in_100_nm_grains_W_per_m_K": 5.8, "lattice_thermal_diffusivity_mm2_per_s": 3.7, "isochoric_heat_capacity_MJ_per_m3_K": 2.67, "heat_carriers": {"median_free_path_nm": 64, "median_speed_km_per_s": 4.3, "median_lifetime_ps": 11, "percent_of_heat_capacity_that_carries_half_the_heat": 0.44}, "frequency_below_which_heat_is_carried_cm-1": {"50%": 76, "90%": 256}, "percent_of_heat_by_frequency_cm-1": {"0 to 50": 28, "50 to 100": 38, "100 to 150": 16, "150 to 200": 4, "200 to 250": 4, "250 to 300": 3, "300 to 350": 2, "over 350": 5}, "percent_of_heat_by_branch": {"1": 32, "2": 25, "3": 19, "4": 4, "5": 3, "6": 0, "7 to 48": 17}, "modes_that_carry_the_most_heat": [{"branch": 2, "at": "q = (0, 0, 1/5)", "equivalent_wavevectors": 2, "frequency_cm-1": 33, "speed_km_per_s": 4.9, "lifetime_ps": 160, "percent_of_heat": 5.8}, {"branch": 1, "at": "q = (0, 1/5, 1/5)", "equivalent_wavevectors": 4, "frequency_cm-1": 42, "speed_km_per_s": 4.5, "lifetime_ps": 83, "percent_of_heat": 4.5}, {"branch": 1, "at": "q = (1/11, 0, 0)", "equivalent_wavevectors": 2, "frequency_cm-1": 31, "speed_km_per_s": 4.0, "lifetime_ps": 140, "percent_of_heat": 4.4}, {"branch": 1, "at": "q = (0, 1/5, 0)", "equivalent_wavevectors": 2, "frequency_cm-1": 26, "speed_km_per_s": 3.8, "lifetime_ps": 180, "percent_of_heat": 4.0}, {"branch": 3, "at": "q = (0, 1/5, 0)", "equivalent_wavevectors": 2, "frequency_cm-1": 61, "speed_km_per_s": 8.8, "lifetime_ps": 27, "percent_of_heat": 3.2}, {"branch": 2, "at": "q = (0, 1/5, 1/5)", "equivalent_wavevectors": 4, "frequency_cm-1": 49, "speed_km_per_s": 4.9, "lifetime_ps": 42, "percent_of_heat": 2.7}, {"branch": 2, "at": "q = (1/11, 0, 0)", "equivalent_wavevectors": 2, "frequency_cm-1": 39, "speed_km_per_s": 4.7, "lifetime_ps": 60, "percent_of_heat": 2.6}, {"branch": 3, "at": "q = (1/11, 1/5, 0)", "equivalent_wavevectors": 4, "frequency_cm-1": 94, "speed_km_per_s": 8.7, "lifetime_ps": 11, "percent_of_heat": 2.5}], "heat_capacity_weighted_anharmonic_linewidth_percent_of_frequency": 2.9, "cubic_forces_at_classical_thermal_displacements_percent_of_harmonic": 14, "four_phonon_percent_of_heat_carrying_phonons_scattering": 8, "tunnelling_percent_of_conductivity": 7}, "ground_state": {"method": "r²SCAN", "program": "dft", "energy_above_hull_meV_per_atom": 0, "magnetic_order": "none"}, "notes_on_the_results": {"notes": ["The conductivity would be 9% higher without four-phonon scattering, and unchanged in the relaxation-time approximation.", "Our own correction for the longest sound waves, which phono3py's mesh samples poorly, gives 17% of the conductivity.", "A separate calculation of its harmonic spectrum, by frozen waves, found no imaginary mode at its own wavevectors."]}, "run_times": {"this_property": ["Drawing of randomly displaced supercells: 1 s on 4 vCPUs (AMD EPYC).", "r²SCAN single point, 84 runs: from 7 s (48 atoms, 12 k-points) to 39 s (80 atoms, 8 k-points) on 16 vCPUs, summing to 24 min.", "r²SCAN single point, 6 runs (48 atoms): from 18 s (2×2×2 k-mesh) to 58 s (8 k-points) on 4 vCPUs, summing to 4.0 min.", "r²SCAN DFPT permittivity and Born charges with their ground state (16 atoms, 48 k-points, 256-point k-mesh for the field's response in a reduced basis): 3.9 min on 16 vCPUs (Intel Xeon).", "phono3py and FourPhonon, phonon Boltzmann transport with three-phonon scattering and randomly sampled four-phonon processes, after a fit of force constants to given forces (16 atoms, 550 three-phonon q-points): 3.2 min on 16 vCPUs (AMD EPYC).", "Together these used 8.6 vCPU-hours."]}}